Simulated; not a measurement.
{"formula": "CsLiZrBr6", "space_group": "P-31c", "property": "band gap", "method": {"name": "HSE06, without phonons or spin–orbit coupling, but for the values that name the coupling", "program": "dft"}, "notes": ["The change that spin–orbit coupling makes to the gap is from HSE06 made self-consistent with it."], "values": {"band_gap_eV": 4.1, "gap_type": "direct", "valence_top_at": "Γ", "conduction_bottom_at": "Γ", "least_direct_gap_eV": 4.1, "band_gap_with_spin_orbit_eV": 3.91, "least_direct_gap_with_spin_orbit_eV": 3.91}, "structure": {"cell": {"a": 6.876, "c": 16.222}, "sites": [["Cs", "2b", 0, 0, 0], ["Li", "2c", "1/3", "2/3", 0.25], ["Zr", "2d", "2/3", "1/3", 0.25], ["Br", "12i", 0.0084, 0.3687, 0.656]], "relaxed_in": "r²SCAN+rVV10", "starting_structure": "a calculated one from the Alexandria database"}, "ground_state": {"method": "r²SCAN+rVV10", "program": "dft", "energy_above_hull_meV_per_atom": 65, "band_gap_eV": 3.33, "magnetic_order": "none"}, "notes_on_the_results": {"notes": ["The conduction bands are as low at M, to within 0.01 eV."], "on_the_method": {"known_error": "In our tests on ten ionic halides to which it gave 4 to 6 eV, HSE06 was 1.1 to 2.6 eV narrower than the measured band gap."}}, "run_times": {"this_property": ["HSE06 single point with band energies, 2 runs (18 atoms): 26 s (9 k-points, bands at 4 k-points) and 54 s (12 k-points, bands at 3 k-points) on 16 vCPUs (Intel Xeon).", "r²SCAN+SOC single point with band energies (18 atoms, 12 k-points, with a search for the band edges over many further k-points): 14 s on 16 vCPUs (Intel Xeon).", "HSE06+SOC single point with band energies (18 atoms, 9 k-points, bands at 1 k-point): 95 s on 32 vCPUs (Intel Xeon).", "r²SCAN single point, 2 runs (18 atoms): 17 s (32 k-points) and 28 s (75 k-points) on 4 vCPUs (Intel Xeon).", "r²SCAN single point with band energies (18 atoms, 32 k-points, bands at 28 k-points): 18 s on 16 vCPUs (Intel Xeon).", "r²SCAN single point with band energies (18 atoms, 32 k-points, bands at 9 k-points): 28 s on 4 vCPUs (Intel Xeon).", "Together these used 85 vCPU-minutes."]}}